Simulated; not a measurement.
{"formula": "Zr4CP2N", "space_group": "P-3m1", "property": "electric field gradients and quadrupole couplings", "method": {"name": "r²SCAN", "program": "dft", "known_error": "In our tests on 74 crystals, 83 quadrupole couplings of various elements lay typically 10% from the measured ones, and within 25% four times in five, though small ones can be far off."}, "notes": ["The gradients are for atoms at rest. Vzz is the tensor's principal value of largest size. A coupling is the size of eQVzz/h, for the isotope's tabulated quadrupole moment Q (Stone, IAEA, INDC(NDS)-0833, 2021). A site's number counts its element's sites in the structure's order.", "At Zr1, Zr2, C and P, a coarser mesh of k-points may change the gradient by up to a quarter, or by 0.04 × 10²¹ V/m² where it is small."], "caution": "Some of these results are doubtful; see the notes after them.", "structure": {"cell": {"a": 3.443, "c": 12.084}, "sites": [["Zr", "2d", "1/3", "2/3", 0.1051], ["Zr", "2d", "1/3", "2/3", 0.3982], ["C", "1a", 0, 0, 0], ["P", "2d", "1/3", "2/3", 0.7463], ["N", "1b", 0, 0, 0.5]], "relaxed_in": "r²SCAN", "starting_structure": "a calculated one from the Open Quantum Materials Database"}, "values": {"sites": {"Zr1": {"Vzz_1e21_V_per_m2": -1.46, "asymmetry": 0.0, "isotope": "91Zr", "quadrupole_coupling_size_MHz": 6.19, "highest_NQR_line_MHz": 1.86}, "Zr2": {"Vzz_1e21_V_per_m2": -1.48, "asymmetry": 0.0, "isotope": "91Zr", "quadrupole_coupling_size_MHz": 6.31, "highest_NQR_line_MHz": 1.89}, "C": {"Vzz_1e21_V_per_m2": 0.31, "asymmetry": 0.0}, "P": {"Vzz_1e21_V_per_m2": -0.59, "asymmetry": 0.0}, "N": {"Vzz_1e21_V_per_m2": -0.08, "asymmetry": 0.0, "Vzz_axis": "along c", "isotope": "14N", "quadrupole_coupling_size_MHz": 0.039, "highest_NQR_line_MHz": 0.029}}}, "ground_state": {"method": "r²SCAN", "program": "dft", "energy_above_hull_meV_per_atom": 96, "magnetic_order": "none"}, "notes_on_the_results": {"notes": ["At N, a coarser mesh of k-points changes the gradient by 13%.", "By Löwdin's projections, N's p orbital along the axis of Vzz holds 1.41 electrons, and the two across it 1.40 each on average. These counts move charge from anions to cations, so they compare only between sites with like neighbours, and to about 0.03 electron. In our tests an imbalance of under 0.2 electron followed the gradient poorly."]}, "run_times": {"this_property": ["r²SCAN single point with electric field gradients, 2 runs (8 atoms): 9 s (1,800 k-points) and 20 s (3,888 k-points) on 16 vCPUs (Intel Xeon).", "r²SCAN single point (8 atoms, 784 k-points): 26 s on 4 vCPUs (Intel Xeon).", "Together these used 9.5 vCPU-minutes."]}}